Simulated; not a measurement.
{"formula": "Na4Ho3TmSe8", "space_group": "R-3m", "property": "refractive index and optical absorption", "method": {"name": "r²SCAN+rVV10 by independent particles, moved to HSE06's gap, without excitons, local fields, phonons or spin–orbit coupling", "program": "our DFT code", "known_error": "We have no test with 4f electrons held in the core, and in our tests on 54 other crystals with direct gaps over 1.2 eV, it missed the refractive index measured below the gap by 3% on average."}, "notes": ["The 4f electrons of Ho and Tm are held in the core, so every transition from or to them is missing, and the real crystal can absorb light below these onsets.", "The onsets share the error of HSE06's gap. In our tests on six semiconductors with 4f electrons in the core, HSE06's gap was narrower than the measured one, mostly an edge of absorption, by 0.35 eV on average and by up to 0.6.", "The remaining notes are on the crystal's structure and ground state.", "Ho and Tm are calculated as trivalent, with their 4f electrons held in the core, so those moments and levels are left out. Their PAW files are pslibrary's, regenerated with an added f projector that was set by agreement with VASP.", "Tm's empty 4f level may really lie below the conduction band, and narrow the gap.", "The gap in r²SCAN+rVV10 is usually too narrow, unless a real 4f level lies inside it."], "structure": {"cell": {"a": 8.151, "c": 20.58}, "sites": [["Na", "3a", 0, 0, 0], ["Na", "9e", 0.5, 0, 0], ["Ho", "9d", 0.5, 0, 0.5], ["Tm", "3b", 0, 0, 0.5], ["Se", "6c", 0, 0, 0.244], ["Se", "18h", 0.1657, 0.8343, 0.577]], "relaxed_in": "r²SCAN+rVV10", "starting_structure": "a calculated one from the Alexandria database"}, "values": {"refractive_index_at_long_wavelengths": 2.37, "electronic_permittivity": 5.6, "refractive_index_at_589_nm": 2.52, "refractive_index_at_589_nm_by_polarisation": {"across c": 2.58, "along c": 2.4}, "birefringence_at_long_wavelengths": 0.131, "birefringence_at_589_nm": 0.179, "abbe_number": null, "onset_of_direct_absorption_at_1_per_μm_eV": 3.63, "onset_above_band_gap_eV": 0.98, "onset_of_direct_absorption_at_10_per_μm_eV": 3.7, "direct_absorption_at_589_nm_per_μm": 0, "efficiency_of_an_ideal_solar_cell_0.5_μm_thick_by_direct_absorption_percent": 0.7}, "ground_state": {"method": "r²SCAN+rVV10", "program": "our DFT code", "energy_above_hull_meV_per_atom": 0, "magnetic_order_without_4f_moments": "none"}, "notes_on_the_results": {"notes": ["Every transition is moved up by 0.44 eV, which makes the least direct gap 2.64 eV, as in HSE06. That is also its band gap. The calculated cell is nearly 4 copies of a smaller one, whose bands it folds together, so the least direct gap here may be an indirect gap of that smaller cell.", "The transition across r²SCAN+rVV10's least direct gap, at Γ in this cell's folded zone, is forbidden or nearly so: its Kane energy 2|p|²/m is under 0.01 eV. The first transition at that point whose mean Kane energy is 1 eV or more lies 1.01 eV higher.", "Direct absorption that is under 1 per μm, but can still matter in a thick piece, begins at the least direct gap of 2.64 eV.", "The polarisations' onsets lie close together: their spread, from where one reaches 1 per μm to where all do, is 0.06 eV.", "Up to 10 eV, the mean ε₂, smoothed by 0.1 eV, has peaks of 12 at 4.1 eV and 10 at 6.7 eV.", "The mean index rises by 0.1320 from 656 to 486 nm, for an Abbe number of 11.5, which doesn't count, since the crystal absorbs at or near those wavelengths.", "Sunlight (AM1.5G) offers 4.6 mA/cm² above the band gap of 2.64 eV, of which a film 500 nm thick on a mirror, with no reflection at its front, absorbs 0.3. With only the radiative loss of a perfect absorber with that gap, a film's efficiency would be 0.7%."]}, "run_times": {"this_property": ["Our DFT code, HSE06 single point with band energies (16 atoms, 3×3×3 k-mesh, bands at 2 k-points): 1.7 min on 16 vCPUs (Intel Xeon).", "Our DFT code, r²SCAN+rVV10 single point with independent-particle optics (16 atoms, 50 k-points, 197 bands, k·p interpolation between the k-points): 2.3 min on 4 vCPUs (Intel Xeon).", "Our DFT code, r²SCAN+rVV10 single point with independent-particle optics (16 atoms, 50 k-points, 1 k-point for the optics, 48 empty bands): 50 s on 4 vCPUs (Intel Xeon).", "Together these used 40 vCPU-minutes."]}}